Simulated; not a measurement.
{"formula": "Y3TcO7", "space_group": "C222_1", "property": "orbital make-up of the electronic states", "method": {"name": "r²SCAN, with Löwdin's projections of the states", "program": "our DFT code", "known_error": "In our tests on 61 crystals, our DFT code and VASP agreed within 0.05 eV on a centre and 1 point on a share nine times in ten, but another choice of orbitals often changes a share by 10 to 60% of itself, and typically moves a centre by 0.1 eV, or by 0.3 for an early metal's d and 0.7 for a metal's p."}, "notes": ["Our DFT code projects the states on free atoms' orbitals, made orthogonal by Löwdin's method, and our own script averages over energy, so counts and shares are approximate.", "A shell's centre is the mean energy of the middle 80% of its filled states, over all its element's atoms, and its marks are the means around their 10% and 90% points. Its count includes its share of the bonds, so a formally empty shell has one too.", "What a shell has below the lowest energy that is counted, as in the 2s bands of N, O and F, is left out, so its count can be short.", "Energies are from the valence-band top, and states are counted down to −12 eV. A shell may have gaps between its marks, so its centre is a mean and needn't be a level. Weight in a distant band can pull a mark far out, and the centre too.", "The shares of the highest filled and the lowest empty state are means over any states that are degenerate with them. Those within 0.3 eV can differ, since a flatter band nearby can outweigh that state.", "The rest of the states lies in shells that aren't named, such as most elements' outer s, or in no orbital, as between the atoms. Most metals' empty p shells aren't projected on, so their neighbours' counts and shares take in part of that weight.", "The d shell of Y is wide enough to take in part of the neighbours' states, so its weight in the filled states can be too high.", "The remaining notes are on the crystal's structure and ground state.", "r²SCAN can choose the wrong magnetic order, or give one to a crystal that really has none."], "caution": "The crystal's structure or ground state is in some doubt; see the notes after the results.", "values": {"filled_shells": {"Y 4d": {"electrons_per_atom": 1.1, "centre_eV": -3.59, "lower_mark_eV": -5.6, "upper_mark_eV": -2.1}, "Tc 4d": {"electrons_per_atom": 4.5, "centre_eV": -4.27, "lower_mark_eV": -6.4, "upper_mark_eV": -0.2}, "O 2p": {"electrons_per_atom": 4.9, "centre_eV": -3.24, "lower_mark_eV": -5.6, "upper_mark_eV": -1.8}}, "shares_within_0.3_eV_of_the_valence_band_top_percent": {"Tc 4d": 55, "O 2p": 39, "Y 4d": 3, "the rest": 3}, "shares_within_0.3_eV_of_the_conduction_band_bottom_percent": {"Tc 4d": 57, "O 2p": 35, "Y 4d": 5, "the rest": 3}, "shares_of_the_highest_filled_state_percent": {"Tc 4d": 53, "O 2p": 43, "Y 4d": 2, "the rest": 3}, "shares_of_the_lowest_empty_state_percent": {"Tc 4d": 61, "O 2p": 28, "Y 4d": 9, "the rest": 2}}, "structure": {"cell": {"a": 7.49, "b": 10.434, "c": 7.386}, "sites": [["Y", "4a", 0.0427, 0, 0], ["Y", "8c", 0.2312, 0.269, 0.7583], ["Tc", "4a", 0.503, 0, 0], ["O", "4b", 0, 0.1297, 0.25], ["O", "4b", 0, 0.5714, 0.25], ["O", "4b", 0, 0.8624, 0.25], ["O", "8c", 0.1706, 0.3704, 0.0412], ["O", "8c", 0.2034, 0.3776, 0.4766]], "relaxed_in": "r²SCAN", "starting_structure": "a calculated one from the Alexandria database"}, "ground_state": {"method": "r²SCAN", "program": "our DFT code", "energy_above_hull_meV_per_atom": 12, "magnetic_order": "antiferromagnetic"}, "notes_on_the_results": {"notes": ["The remaining notes are on the crystal's structure and ground state.", "Without a U, the gap in r²SCAN of a compound with moments on an open d shell can be several times too narrow."]}, "run_times": {"this_property": ["Our DFT code, r²SCAN single point with density of states (22 atoms, 100 k-points, 648-point k-mesh for the density of states, spin-polarised): 4.0 min on 16 vCPUs (Intel Xeon)."]}}